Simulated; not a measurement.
{"formula": "Sn2Se3S", "space_group": "Pm", "property": "Bader charges", "method": {"name": "r²SCAN+rVV10, with Bader's analysis of the density", "program": "our DFT code", "known_error": "In our tests on over 100 crystals, our DFT code's and VASP's mean charges of an element differed by 0.01 e in the median, and by about 0.3 e at most, in perchlorates, where our DFT code's match a calculation with all the electrons."}, "notes": ["A Bader charge is not an oxidation state: in a salt it's usually smaller, and in an alloy it also counts how the atoms share the space.", "Our own script averages the atoms' charges, and gives any maximum of the density on a bond between two like atoms of a non-metal or metalloid to those atoms.", "The values leave out spin–orbit coupling."], "caution": "The crystal's structure or ground state is in some doubt; see the notes after the results.", "structure": {"cell": {"a": 6.179, "b": 3.786, "c": 6.551, "beta": 89.97}, "sites": [["Sn", "1a", 0, 0, 0], ["Sn", "1b", 0.0035, 0.5, 0.4957], ["Se", "1a", 0.2595, 0, 0.3298], ["Se", "1a", 0.7449, 0, 0.6635], ["Se", "1b", 0.2568, 0.5, 0.8321], ["S", "1b", 0.7692, 0.5, 0.1662]], "relaxed_in": "r²SCAN+rVV10", "starting_structure": "a calculated one from the Open Quantum Materials Database"}, "values": {"mean_charges_e": {"Sn": 1.45, "Se": -0.68, "S": -0.85}, "mean_basin_volumes_Å3": {"Sn": 16.1, "Se": 30.8, "S": 28.5}}, "ground_state": {"method": "r²SCAN+rVV10", "program": "our DFT code", "energy_above_hull_meV_per_atom": 6, "magnetic_order": "none"}, "notes_on_the_results": {"notes": ["The remaining notes are on the crystal's structure and ground state.", "At its size, the gap in r²SCAN+rVV10 is typically 20 to 40% too narrow, by our tests, and can be under half the real one."]}, "run_times": {"this_property": ["Our DFT code, r²SCAN+rVV10 single point with Bader charges (6 atoms, 240 k-points): 25 s on 4 vCPUs (AMD EPYC)."]}}